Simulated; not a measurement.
{"formula": "SbSI", "space_group": "Pnma", "property": "effective masses", "method": {"name": "r²SCAN+rVV10 without spin–orbit coupling or phonons, as the bare bands' conductivity masses, averaged over each edge's carriers at 300 K", "program": "The DFT code and BoltzTraP2 26.3.1", "known_error": "In our tests against HSE06 with spin–orbit coupling, r²SCAN's mean masses were 8% off for the electrons of 12 semiconductors and 13% off for the holes of nine, which were mostly too light."}, "notes": ["A carrier's mass is the harmonic mean over directions.", "The distance to the next band is the least at one k-point, among the states within 0.1 eV of the edge.", "Spin–orbit coupling on its heavy atoms can change the masses markedly.", "Spin–orbit coupling splits a degenerate valence top, and can make the holes' density-of-states mass lighter.", "Coordinates of k are in the reciprocal axes of the conventional cell.", "The remaining notes are on the crystal's structure and ground state.", "The gap in r²SCAN+rVV10 is typically 20 to 30% too narrow, by our tests.", "With spin–orbit coupling a gap in r²SCAN+rVV10 is usually too narrow, so it needn't be nearer the real one than the gap without."], "caution": "The crystal's structure or ground state is in some doubt; see the notes after the results.", "values": {"electron_mass_mₑ": 0.39, "electron_masses_by_direction_mₑ": {"along b": 0.22, "along c": 0.37, "along a": 2.3}, "electron_density_of_states_mass_mₑ": 1.3, "effective_density_of_conduction_states_at_300_K_per_cm3": 3.7e+19, "conduction_bottom_at": "near k = (0.33, 0, 0.44)", "distance_to_the_next_conduction_band_eV": 0.0, "hole_mass_mₑ": 0.99, "hole_masses_by_direction_mₑ": {"along b": 0.62, "along c": 1.2, "along a": 1.6}, "hole_density_of_states_mass_mₑ": 4.8, "effective_density_of_valence_states_at_300_K_per_cm3": 2.6e+20, "valence_top_at": "near k = (0.5, 0.15, 0)", "distance_to_the_next_valence_band_eV": 0.0}, "structure": {"cell": {"a": 8.632, "b": 4.086, "c": 10.234}, "sites": [["Sb", "4c", 0.1174, 0.25, 0.1239], ["S", "4c", 0.3459, 0.25, 0.4549], ["I", "4c", 0.0092, 0.25, 0.6731]], "relaxed_in": "r²SCAN+rVV10", "starting_structure": "a measured one from the Crystallography Open Database"}, "ground_state": {"method": "r²SCAN+rVV10", "program": "dft", "energy_above_hull_meV_per_atom": 0, "magnetic_order": "none"}, "notes_on_the_results": {"notes": ["Two bands meet at the valence top.", "The remaining notes are on the crystal's structure and ground state.", "Only estimates put some other structures of this formula higher, so one may still be lower. They rest on stored DFT results in the DFT code's r²SCAN, shifted by a fit to the scale of the DFT code's r²SCAN+rVV10. Only the shift depends on structures that a learned potential relaxed."]}, "run_times": {"this_property": ["r²SCAN+rVV10 single point with band energies, 6 runs (12 atoms, 36 k-points): from 7 s (bands at 36 k-points) to 25 s (bands at 320 k-points) on 16 vCPUs (AMD EPYC), summing to 94 s.", "r²SCAN+rVV10 single point with band energies (12 atoms, 36 k-points, bands at 2 k-points): 11 s on 4 vCPUs (AMD EPYC).", "BoltzTraP2, band interpolation and Boltzmann transport (12 atoms, 6 bands, 709 irreducible k-points): 21 s on 4 vCPUs (AMD EPYC).", "Together these used 27 vCPU-minutes."]}}